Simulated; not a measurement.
{"formula": "BaMoO4", "space_group": "P2_1/m", "property": "point defect", "of": {"defect": "La on Ba's site"}, "method": {"name": "r²SCAN supercell at one k-point, searched from several starting structures in PBEsol, corrected for its size, and set against HSE06's band edges", "program": "VASP 6.6.1, with our DFT code for the band edges and the permittivity, and pydefect 0.10.1 for the correction"}, "notes": ["Charges from +1 to −3 were calculated, in a supercell of 48 atoms whose images lie 9.5 Å apart. There, at one mean-value k-point, away from Γ, VASP relaxed 20 defect structures with PBEsol, and then, with r²SCAN, the best at each charge that the defect held. A relaxation stops, often at its first step in the second functional, once it is predicted to gain under 4 meV more in the first or 8 meV in the second, and that gain is counted. One that runs out of steps may have up to 50 meV left. The size correction (after Kumagai and Oba) uses a static permittivity of 7.8 to 12.2 by axis.", "This La has its usual valence at a charge of +1, so at −2 the last electrons may be trapped on the host's atoms beside it. Only the nearest neighbours are listed, so longer bonds may be left out.", "The remaining notes are on the crystal's structure and ground state.", "In a wide-gap oxide of Ti, V, Nb, Ta, Mo or W, the gap in r²SCAN is typically 0 to 15% below the measured edge of absorption, by our tests."], "caution": "Some of these results are doubtful; see the notes after them.", "structure": {"cell": {"a": 4.746, "b": 5.871, "c": 7.492, "beta": 98.77}, "sites": [["Ba", "2e", 0.1579, 0.25, 0.3157], ["Mo", "2e", 0.4341, 0.25, 0.789], ["O", "2e", 0.3615, 0.25, 0.012], ["O", "2e", 0.8044, 0.25, 0.7893], ["O", "4f", 0.3055, 0.0088, 0.6559]], "relaxed_in": "r²SCAN", "starting_structure": "a calculated one from the Alexandria database"}, "values": {"stable_charges": null, "transition_levels": null}, "ground_state": {"method": "r²SCAN", "program": "our DFT code", "energy_above_hull_meV_per_atom": 55, "magnetic_order": "none"}, "notes_on_the_results": {"notes": ["The band edges are HSE06's, by our DFT code, 5.6 eV apart. Aligned by the mean electrostatic potential, HSE06's valence-band top lies 0.72 eV below r²SCAN's, and its conduction-band bottom 0.38 eV above r²SCAN's, whose gap is 4.50 eV with the supercell's settings. Unless it is said below, a deep level stays put while those edges move, so its depth changes by that edge's shift.", "The defect's levels aren't settled, since at a charge of −3 the whole cell rearranged. Started from the same rearrangement, the perfect supercell gains nothing that matters in PBEsol, so the rearrangement is the defect's own, and reaches too far for this cell.", "The study goes on without counting those runs of the defect, so none of the numbers below is settled. As the Fermi level rises through the gap, the defect's charge goes from +1 to 0, then −2. (+1/0) lies 4.52 eV above the valence-band top and 1.08 eV below the conduction-band bottom. (0/−2) lies 5.34 eV above the valence-band top and 0.26 eV below the conduction-band bottom. It takes more than one electron at once (negative U), and there the charge −1 lies 0.13 eV higher. At a charge of −2 the electron has a wide orbital made of the band's own states, so that electron's energy is counted from the conduction-band bottom, and moves with it from r²SCAN to HSE06. But one of the defect's orbitals is on the border between those that move with their band edge and those that don't, which leaves its acceptor level (between 5.15 and 5.46 eV above the valence-band top) unsettled. A missing state could only deepen the donor level.", "At a charge of +1, it has 9 O at 2.38 to 2.94 Å, where Ba had 9 O at 2.60 to 3.05 Å. At a charge of 0, with one unpaired electron and 77% of the atoms' spin on one Mo, it has 9 O at 2.40 to 2.98 Å, where Ba had 9 O at 2.60 to 3.05 Å, and lies 0.3 Å off the site. At a charge of −2, with one unpaired electron and 82% of the atoms' spin on four Mo, it has 9 O at 2.41 to 3.00 Å, where Ba had 9 O at 2.60 to 3.05 Å, and lies 0.3 Å off the site.", "Formation energy, not settled: −0.45 eV with the Fermi level in mid-gap (−3.25 eV at the valence-band top and 0.75 eV at the conduction-band bottom), under the conditions of growth that favour the defect most, with chemical potentials, counted from the elements at 0 K, of −5.78 eV for La and −4.55 eV for Ba, in equilibrium with solid MoO₂ from the Materials Project and solid La₂MoO₆ from the Materials Project. Where the energy is below zero, the defect would form until it had moved the Fermi level.", "At a charge of 0 the defect can capture a hole from the valence-band top, which frees 4.52 eV. Its luminescence isn't settled, since its levels aren't, so these numbers are only for information. The atoms then move, by 4.1 amu^½ Å in mass-weighted distance, and give 1.31 eV to phonons, so the emission peaks at 3.21 eV. Of that relaxation, 0.37 eV is the correction for the cell's size, mostly for the ions' polarisation beyond it. The motion and its forces are only those within the cell. By the forces that set off that motion, the phonons' mean energy is 66 meV, and so the Huang–Rhys factor is 20. That makes the band 0.69 eV wide at half its height in the cold, and 0.75 eV at 300 K. The two states' parabolas cross 2.0 eV up, which is the classical barrier to capture without light. Any error in HSE06's gap passes into these energies.", "At a charge of −2 and −3 at least one starting structure didn't settle, or rearranged the whole cell, and is left out. Where La has a partly filled d or f shell, its levels are less sure, since r²SCAN misplaces such a shell. That near the conduction-band bottom, and at so high a charge, (0/−2) may not lie in the gap at all, given the error of the correction for the cell's size.", "These further numbers aren't settled. Another state at a charge of −3 isn't counted, since the whole cell rearranged. If it is counted, then by r²SCAN's own states, at +1, 0, −1, −2 and −3, (0/−3) lies 0.34 eV below the conduction-band bottom.", "The remaining notes are on the crystal's structure and ground state.", "The crystal lies 55 meV per atom above another structure of this formula, a measured one (COD 2300459) in space group I4_1/a."], "on_the_method": {"known_error": "Twenty donors' levels were 0.15 eV from measured ones on average, but the seven deeper than 0.1 eV were 0.4 off and the worst 1.4; formation energies were 0.5 eV off for Schottky and Frenkel pairs, nearly all in halides, and a like calculation of neutral oxygen vacancies was 0.8 eV off."}}, "run_times": {"this_property": ["Our DFT code, r²SCAN single point (12 atoms, 40 k-points): 5 s on 4 vCPUs (AMD EPYC).", "Our DFT code, HSE06 single point with band energies (12 atoms, 30 k-points, bands at 9 k-points): 47 s on 16 vCPUs (AMD EPYC).", "Our DFT code, r²SCAN single point with band energies (12 atoms, 90 k-points, bands at 4 k-points): 6 s on 4 vCPUs (AMD EPYC).", "Our DFT code, r²SCAN DFPT Γ-point phonons, permittivity and Born charges with their ground state (12 atoms, 40 k-points, further k-points of its own for the field's response): 26 s on 16 vCPUs (Intel Xeon).", "pydefect, finite-size charge corrections, 27 runs: 1 to 3 s each on 4 vCPUs, summing to 55 s.", "Its runs, timed or not, include those on the perfect crystal, and any on an element, but not those behind its hull of competing phases."]}}